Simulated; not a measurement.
{"formula": "Sr2TaMoO6", "space_group": "P2_1/c", "property": "altermagnetism and spin splitting", "method": {"name": "r²SCAN+U (U = 2.7 eV on Mo)", "program": "dft", "known_error": "Its classing of a given order agreed with a second analysis for all 137 antiferromagnets in our tests, and r²SCAN overstated the largest splitting by 40% in the one metal that we set against photoemission (Yang et al., arXiv:2405.12575)."}, "notes": ["These values belong to the calculated collinear order, which may well not be the real one, and another order would have others.", "The remaining notes are on the crystal's structure and ground state.", "The gap in r²SCAN+U may be too narrow, but a U on Mo or W can also open a gap in a crystal that is really a metal.", "r²SCAN+U can choose the wrong magnetic order, or give one to a crystal that really has none."], "caution": "The crystal's structure or ground state is in some doubt; see the notes after the results.", "values": {"is_altermagnet": true, "largest_spin_moment_within_a_sphere_μB": 1.68, "wave_type": "d", "mean_splitting_in_the_top_1_eV_of_filled_states_eV": 0.009, "mean_splitting_in_the_bottom_1_eV_of_empty_states_eV": 0.017, "largest_splitting_in_those_filled_states_eV": 0.049, "is_clearly_below_other_sorts_of_order": false, "best_other_order_less_best_altermagnet_meV_per_magnetic_atom": 0.4}, "structure": {"cell": {"a": 5.705, "b": 5.709, "c": 9.873, "beta": 125.22}, "sites": [["Sr", "4e", 0.2466, 0.0238, 0.7504], ["Ta", "2a", 0, 0, 0], ["Mo", "2d", 0.5, 0, 0.5], ["O", "4e", 0.1783, 0.2262, 0.4682], ["O", "4e", 0.2426, 0.7113, 0.4698], ["O", "4e", 0.3016, 0.0113, 0.2421]], "relaxed_in": "r²SCAN+U (U = 2.7 eV on Mo)", "starting_structure": "a calculated one from the Alexandria database"}, "ground_state": {"method": "r²SCAN+U", "program": "dft", "energy_above_hull_meV_per_atom": 0, "magnetic_order": "antiferromagnetic"}, "notes_on_the_results": {"notes": ["In the calculated order, spins are opposed in 2/3 of the Mo–Mo pairs at 5.71 Å and in none at 8.07 Å. The real crystal's pattern can be another.", "It is an altermagnet, of d-wave type. No translation or inversion takes one spin's atoms to the other's, but a twofold screw rotation does. So the two spins' bands are split, with a sign that changes across two surfaces through Γ. Of the orders that were searched, the best that isn't an altermagnet lies 0.8 meV per Mo higher. That compares the best order of each sort on the structure and k-points of the search's rougher runs, and so leaves out what each gains by relaxing. The two oppose about the same shares of the near pairs of spins, so a list of orders by those shares may show them as one. An order that alternates from cell to cell is no altermagnet. For each of the 7 distinct ways to double the cell, the one that is most like this order was also run, with no atom moved from this order's own relaxed structure. The lowest of those, which alternates across the (110) planes, lies within 0.5 meV per Mo of it, which is too close to rank. The energy that is given for the best other order counts the lowest of the doubled cells too.", "The splittings leave out spin–orbit coupling, and are between each band and the same band of the other spin at its k-point. A mean splitting is over a mesh of 251 k-points that is skewed to keep off the planes where symmetry allows no splitting. The largest splitting found in the top 1 eV of the filled states is 0.049 eV, between −0.46 and −0.41 eV from the valence top, at a point near k = (0.1, 0.4, 0.02). Bands are paired in order of energy, which understates a splitting where they cross. Here k is in the reciprocal axes of the conventional cell.", "The remaining notes are on the crystal's structure and ground state.", "The lowest calculated mixture of competing phases rests on the fitted energy of Mo, with which that metal's compounds are usually off by 0.1 eV for each of its atoms, and seldom by over 0.3. Alloys and other metal-rich compounds of Mo are left out in r²SCAN+U, and one of them might lower the mixture."]}, "run_times": {"this_property": ["r²SCAN+U single point with band energies (20 atoms, 150 k-points, bands at 125 k-points, spin-polarised): 57 s on 16 vCPUs (AMD EPYC).", "r²SCAN+U single point, 8 runs (spin-polarised): from 21 s (20 atoms, 96 k-points) to 57 s (40 atoms, 48 k-points) on 16 vCPUs (AMD EPYC), summing to 5.4 min.", "Together these used 1.7 vCPU-hours."]}}